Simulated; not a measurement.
{"formula": "RbPbGaF6", "space_group": "P312", "property": "band gap", "method": {"name": "HSE06, without phonons or spin–orbit coupling, but for the values that name the coupling", "program": "dft", "known_error": "In our tests on ten halides of Tl or Pb, HSE06 without spin–orbit coupling missed the measured gap by 0.3 eV on average, either way."}, "notes": ["HSE06's band edges were sought on its k-mesh, at points where the ground state's bands lie at or near their edges, and where its own levels pointed to a narrower gap. So a place that symmetry doesn't fix is usually taken from those bands, and is only rough.", "The change that spin–orbit coupling makes to the gap is from HSE06 made self-consistent with it.", "In our tests on five halides of Tl or Pb, HSE06's gap with the coupling was 0.4 to 1.0 eV narrower than the measured one.", "Coordinates of k are in the reciprocal axes of the conventional cell."], "values": {"band_gap_eV": 5.76, "gap_type": "indirect", "valence_top_at": "near k = (0.33, 0.33, 0.4)", "conduction_bottom_at": "A", "least_direct_gap_eV": 6.1, "least_direct_gap_at": "A", "band_gap_with_spin_orbit_eV": 5.46, "least_direct_gap_with_spin_orbit_eV": 5.74}, "structure": {"cell": {"a": 5.967, "c": 5.616}, "sites": [["Rb", "1a", 0, 0, 0], ["Pb", "1d", "1/3", "2/3", 0.5], ["Ga", "1f", "2/3", "1/3", 0.5], ["F", "6l", 0.4083, 0.0662, 0.6926]], "relaxed_in": "r²SCAN", "starting_structure": "a calculated one from the Alexandria database"}, "ground_state": {"method": "r²SCAN", "program": "dft", "energy_above_hull_meV_per_atom": 59, "band_gap_eV": 4.84, "band_gap_with_spin_orbit_eV": 4.53, "magnetic_order": "none"}, "run_times": {"this_property": ["HSE06 single point with band energies, 2 runs (9 atoms): 16 s (4×4×4 k-mesh, bands at 1 k-point) and 22 s (3×3×3 k-mesh, bands at 3 k-points) on 16 vCPUs (Intel Xeon).", "HSE06+SOC single point with band energies (9 atoms, 3×3×3 k-mesh, bands at 3 k-points): 3.0 min on 16 vCPUs (Intel Xeon).", "Together these used 58 vCPU-minutes."]}}